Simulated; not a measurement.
{"conductor": "Mo (bcc)", "boundary": "Σ5 (001) twist boundary", "disorientation_deg": 36.9, "guest": "Cu", "series": ["The resistance that guests add to the Σ5 (001) twist boundary of Mo (bcc)", "The resistance that Cu adds to conductors' grain boundaries"], "method": "Landauer transmission at zero bias between two semi-infinite perfect crystals, from plane-wave PAW DFT in our DFT code, in r²SCAN, PBEsol and LAK (the meta-GGA of Lebeda, Aschebrock and Kümmel), all on one structure. The junction's potential comes from a slab of 166 atoms, with about 15 Å or more of each crystal, k-points that span 38 Å or more, a Gaussian smearing of 0.1 eV and no search for lower electronic states. Each crystal's potential comes from a bulk run of its own. The plane waves fade out smoothly around 450 eV in r²SCAN, 360 eV in PBEsol and 570 eV in LAK. The conductance per area, G, is averaged over the electrons' energies at 300 K, with the atoms at rest, and is summed over 594 inequivalent k-points in r²SCAN, which the program refined. With G₁ and G₂ the perfect crystals' ballistic conductances, the specific resistance is 1/G − (1/G₁ + 1/G₂)/2, a formula that takes the arriving electrons' directions to be randomised. 1 fΩ m² is 10⁻¹⁵ Ω m². Those sizes and methods are of the cell with 2.01 guests per nm². The clean boundary has the same cutoffs, in its own repeat.", "structure_found_by": "The clean boundary is flat, ordered and at 0 K. 1,030 trials on interatomic potentials, ranked by the learned potential PET-MAD, proposed its forms. r²SCAN relaxed the best in a periodic bicrystal, whose boundaries are about 13 Å apart, and this is the lowest that ended soundly, or the simplest that ties with it. It was then set between two perfect crystals at r²SCAN's lattice, which were held at the offset of that bicrystal's grains, and r²SCAN relaxed the 21 Å between them again, in a slab with about 7 Å or more of each. At 1.01 guests per nm², a learned potential proposed the guest's sites, r²SCAN relaxed 7 of them, and the lowest sound one was taken. Each denser cell starts from that site in a smaller repeat, with no new search, so it needn't be the lowest form at its coverage, and whether it would form wasn't calculated. Every cell was relaxed as a bicrystal with guests at one of its two boundaries, whose grains could part and slide, and then between perfect crystals as the clean one was. The guests are an ordered array, and not a random one. The dilute guest had no moment over 0.1 μB, so no cell has spin.", "tests": "On 15 ordered grain boundaries in 11 conductors, 25 Å of each crystal in the slab changed the resistance by at most 0.5%. Relaxing a region about 10 Å thicker around each of those boundaries changed its resistance by at most 2%. As a second code, SIESTA with TBtrans repeated 200 of our smaller ordered boundaries in PBEsol, on the same structures and by the same formula. Of those, 95 had a guest, and 183 were drawn at random. It gave no result on 2 more. Our DFT code's whole resistance differed from SIESTA's by a median 1.3%, and by at most 20%. In seven null tests, in which the guest was the host's own atom in a shaken supercell, the resistance came within 1.5% of the clean boundary's, and our margin for a real change is twice that. Without the refined run, what the guests add in the main method moved by a median 0.2% of the clean boundary's resistance, and by at most 3%, in 51 cells of 19 cases. A null test at copper's coherent twin was then 3.6% off, so without that run the margin is 7% at a boundary that reflects under a tenth.", "lab_check": "We found no usable measurement of what a known amount of an impurity adds to a boundary's resistance. On elemental metals' clean boundaries this method missed its lab check, as in earlier studies, since real polycrystals resisted up to several times as much.", "the_dilute_site": {"about": "In r²SCAN, PBEsol and RPBE, on r²SCAN's structures, scaled to each method's lattice, at a fixed length and at 0 K. A negative energy favours the boundary over the guest's lowest site in the bulk. In 20 tests, twice the area moved such an energy by about 0.04 eV on average (3 to 6% of the mean size), and by 0.2 eV at most. The lab check above isn't of these energies.", "sort": "in place of Mo", "distance_from_the_boundary's_plane_A": 0.51, "segregation_energy_eV": {"r²SCAN": -0.89, "PBEsol": -0.8, "RPBE": -0.74}}, "by_coverage": [{"guests_per_nm2": 1.01, "guests'_spacing_along_their_rows_and_between_those_A": [10.0, 9.9], "doubts": ["Some of these results are doubtful; see the notes after them."], "results": {"r²SCAN": {"specific_resistance_fOhm_m2": 1.12, "conductance_per_fOhm_m2": 0.5174, "perfect_crystal's_ballistic_conductance_per_fOhm_m2": 1.24, "percent_of_channels_reflected": 58.2, "percent_that_must_reflect_for_want_of_a_channel_at_the_same_wavevector_of_this_cell": 4.0, "program's_estimate_of_the_k_sum's_error_in_the_conductance_percent": 0.7}, "PBEsol": {"specific_resistance_fOhm_m2": 1.07, "conductance_per_fOhm_m2": 0.5401, "perfect_crystal's_ballistic_conductance_per_fOhm_m2": 1.27, "percent_of_channels_reflected": 57.6, "percent_that_must_reflect_for_want_of_a_channel_at_the_same_wavevector_of_this_cell": 4.0, "program's_estimate_of_the_k_sum's_error_in_the_conductance_percent": 0.6}, "LAK": {"specific_resistance_fOhm_m2": 1.2, "conductance_per_fOhm_m2": 0.49, "perfect_crystal's_ballistic_conductance_per_fOhm_m2": 1.2, "percent_of_channels_reflected": 59.0, "percent_that_must_reflect_for_want_of_a_channel_at_the_same_wavevector_of_this_cell": 3.0, "program's_estimate_of_the_k_sum's_error_in_the_conductance_percent": 0.8}}, "clean_boundary's_specific_resistance_fOhm_m2": {"r²SCAN": 1.12, "PBEsol": 1.07, "LAK": 1.19}, "added_resistance_fOhm_m2": {"r²SCAN": 0.01, "PBEsol": 0.0, "LAK": 0.02}, "added_as_percent_of_the_clean": {"r²SCAN": 1, "PBEsol": 0, "LAK": 1}, "agreement": "The change is within our margin of 3% in every method.", "in_r²SCAN": {"guest's_neighbours_within_1.25_times_its_shortest_bonds_A": {"Mo": [2.53, 2.53, 2.62, 2.63, 2.63, 2.76, 2.78, 2.83, 2.85, 2.85]}, "widening_over_the_clean_boundary_A": -0.03, "grains'_slide_from_the_start_A": 0.03, "largest_change_in_a_distance_under_3.5_A_from_the_start_A": 0.03, "guest's_Bader_charge_e": -0.55}, "notes_on_the_results": {"doubts": ["In r²SCAN and PBEsol and LAK this cell or the clean one lacks the second, refined self-consistent run, so their difference is less sure.", "In the transmission's longer slab r²SCAN leaves a force of 0.11 eV/Å on a relaxed atom."]}}, {"guests_per_nm2": 2.01, "guests'_spacing_along_their_rows_and_between_those_A": [7.0, 7.1], "doubts": ["Some of these results are doubtful; see the notes after them."], "results": {"r²SCAN": {"specific_resistance_fOhm_m2": 1.08, "conductance_per_fOhm_m2": 0.5279, "perfect_crystal's_ballistic_conductance_per_fOhm_m2": 1.23, "percent_of_channels_reflected": 57.2, "percent_that_must_reflect_for_want_of_a_channel_at_the_same_wavevector_of_this_cell": 7.0, "program's_estimate_of_the_k_sum's_error_in_the_conductance_percent": 0.7}, "PBEsol": {"specific_resistance_fOhm_m2": 1.03, "conductance_per_fOhm_m2": 0.5519, "perfect_crystal's_ballistic_conductance_per_fOhm_m2": 1.27, "percent_of_channels_reflected": 56.7, "percent_that_must_reflect_for_want_of_a_channel_at_the_same_wavevector_of_this_cell": 7.0, "program's_estimate_of_the_k_sum's_error_in_the_conductance_percent": 0.6}, "LAK": {"specific_resistance_fOhm_m2": 1.16, "conductance_per_fOhm_m2": 0.5002, "perfect_crystal's_ballistic_conductance_per_fOhm_m2": 1.2, "percent_of_channels_reflected": 58.2, "percent_that_must_reflect_for_want_of_a_channel_at_the_same_wavevector_of_this_cell": 6.0, "program's_estimate_of_the_k_sum's_error_in_the_conductance_percent": 0.7}}, "clean_boundary's_specific_resistance_fOhm_m2": {"r²SCAN": 1.12, "PBEsol": 1.07, "LAK": 1.19}, "added_resistance_fOhm_m2": {"r²SCAN": -0.03, "PBEsol": -0.04, "LAK": -0.03}, "added_as_percent_of_the_clean": {"r²SCAN": -3, "PBEsol": -4, "LAK": -2}, "agreement": "The change is within our margin of 3% in some of the methods.", "in_r²SCAN": {"guest's_neighbours_within_1.25_times_its_shortest_bonds_A": {"Mo": [2.53, 2.53, 2.61, 2.61, 2.62, 2.74, 2.76, 2.77, 2.79, 2.84]}, "widening_over_the_clean_boundary_A": -0.06, "grains'_slide_from_the_start_A": 0.14, "largest_change_in_a_distance_under_3.5_A_from_the_start_A": 0.14, "guest's_Bader_charge_e": -0.57}, "notes_on_the_results": {"doubts": ["In r²SCAN and PBEsol and LAK this cell or the clean one lacks the second, refined self-consistent run, so their difference is less sure.", "In the transmission's longer slab r²SCAN leaves a force of 0.11 eV/Å on a relaxed atom."]}}], "the_boundary": {"about": "In r²SCAN, for the clean boundary in the periodic bicrystal. A bond joins atoms within 3.8 Å. An atom is disturbed if its neighbours lie, as a root mean square, over a tenth of the shortest bond from their places in either grain.", "lattice_constants_A": [3.151, 3.151, 3.151], "energy_J_m2": 2.285, "excess_volume_A3_per_A2": 0.18, "repeat's_area_A2": 49.6, "the_boundary's_plane_is": "no mirror or glide plane", "disturbed_atoms_per_nm2": 36.3, "net_bonds_missing_per_nm2": 8.1, "shortest_distances_A": {"bicrystal": {"Mo–Mo": 2.51}, "bulk": {"Mo–Mo": 2.73}}}, "structure_at_2.01_guests_per_nm2": {"guest's_place_among_the_atoms_between_counted_from_0": 30, "repeat_in_the_plane_A": [[4.9818, -4.9818, 0.0], [4.9818, 4.9818, 0.0]], "lower_crystal": {"fills_the_heights_below_A": 2.612, "vectors_A": [[2.9891, -0.9964, 0.0], [0.9964, 2.9891, 0.0], [-1.9927, -0.9964, 1.5754]], "atoms_A": [["Mo", 4.482, -1.492, 6.55]]}, "atoms_between_A": [["Mo", 8.469, 0.5, 3.407], ["Mo", 4.483, -1.492, 3.404], ["Mo", 5.481, 1.496, 3.404], ["Mo", 1.493, -0.497, 3.402], ["Mo", 2.491, 2.491, 3.405], ["Mo", 6.477, -0.496, 4.973], ["Mo", 2.494, -2.489, 4.967], ["Mo", 3.485, 0.502, 4.967], ["Mo", 4.484, 3.489, 4.973], ["Mo", 5.48, -3.485, 4.965], ["Mo", 1.493, -0.498, 6.546], ["Mo", 4.488, -1.496, 6.551], ["Mo", 2.492, 2.493, 6.561], ["Mo", 5.481, 1.493, 6.557], ["Mo", 8.47, 0.494, 6.564], ["Mo", 5.48, -3.485, 8.103], ["Mo", 3.487, 0.503, 8.11], ["Mo", 2.502, -2.489, 8.112], ["Mo", 6.475, -0.489, 8.144], ["Mo", 4.484, 3.482, 8.149], ["Mo", 1.47, -0.492, 9.677], ["Mo", 4.517, -1.49, 9.685], ["Mo", 5.487, 1.506, 9.69], ["Mo", 8.451, 0.456, 9.71], ["Mo", 7.484, -2.444, 9.712], ["Mo", 2.629, -2.412, 11.169], ["Mo", 5.45, -3.524, 11.161], ["Mo", 3.35, 0.431, 11.187], ["Mo", 6.337, -0.344, 11.359], ["Mo", 4.657, 3.297, 11.385], ["Cu", 7.372, -2.349, 12.496], ["Mo", 8.503, 0.159, 12.74], ["Mo", 1.45, 0.02, 13.074], ["Mo", 4.702, -1.935, 13.105], ["Mo", 4.257, 1.047, 13.411], ["Mo", 6.825, 2.104, 13.448], ["Mo", 6.14, -0.007, 14.815], ["Mo", 4.976, 3.188, 14.81], ["Mo", 2.084, 2.055, 14.942], ["Mo", 4.125, -3.801, 14.958], ["Mo", 3.092, -0.9, 14.945], ["Mo", 8.072, -0.888, 16.411], ["Mo", 5.088, -1.885, 16.425], ["Mo", 1.116, 0.099, 16.415], ["Mo", 7.036, 2.095, 16.445], ["Mo", 4.1, 1.104, 16.442], ["Mo", 6.083, 0.097, 17.996], ["Mo", 5.069, 3.093, 18.002], ["Mo", 4.089, -3.879, 18.025], ["Mo", 2.095, 2.095, 18.023], ["Mo", 3.088, -0.893, 18.019], ["Mo", 8.069, -0.898, 19.571], ["Mo", 7.071, 2.088, 19.577], ["Mo", 5.081, -1.893, 19.575], ["Mo", 1.096, 0.097, 19.573], ["Mo", 4.087, 1.098, 19.578], ["Mo", 6.08, 0.099, 21.16], ["Mo", 5.082, 3.089, 21.161], ["Mo", 4.086, -3.884, 21.165], ["Mo", 3.09, -0.897, 21.163], ["Mo", 2.095, 2.09, 21.165], ["Mo", 5.081, -1.895, 22.726], ["Mo", 4.086, 1.096, 22.725], ["Mo", 8.072, -0.898, 22.726], ["Mo", 7.075, 2.09, 22.726], ["Mo", 1.098, 0.098, 22.725]], "upper_crystal": {"fills_the_heights_above_A": 23.52, "vectors_A": [[2.9891, 0.9964, 0.0], [-0.9964, 2.9891, 0.0], [-0.9964, -1.9927, 1.5754]], "atoms_A": [["Mo", 7.076, 2.09, 19.581]]}}, "run_times": ["r²SCAN relaxation between two leads, in our DFT code (106 atoms): 16 s on one H200.", "r²SCAN relaxation of a bicrystal and its third vector, in our DFT code, 2 runs (82 to 164 atoms): 15 to 28 s each on one H100.", "r²SCAN relaxation of a bicrystal and its third vector, in our DFT code, 2 runs (82 to 164 atoms): 91 to 256 s each on 32 vCPUs (AMD EPYC 9755, Intel Xeon).", "r²SCAN relaxation between two leads, in our DFT code, 2 runs (106 to 212 atoms): 32 to 37 s each on one H100.", "r²SCAN transmission in our DFT code, 2 runs (166 to 332 atoms): 189 to 739 s each on one H100.", "PBEsol transmission in our DFT code, 2 runs (166 to 332 atoms): 183 to 572 s each on one H100.", "LAK transmission in our DFT code, 3 runs (166 to 332 atoms): 230 to 809 s each on one H100.", "r²SCAN transmission in our DFT code (166 atoms): 4,591 s on 32 vCPUs (AMD EPYC 9755).", "PBEsol transmission in our DFT code (166 atoms): 5,648 s on 32 vCPUs (Intel Xeon)."]}